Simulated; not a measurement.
{"formula": "MgF2", "space_group": "P4_2/mnm", "property": "the optical frequencies, with the atoms that move in each", "method": {"name": "lattice dynamics at Γ, starting from the crystal as relaxed in RPBE", "program": "our DFT code", "run_in": "RPBE", "as_run": ["Our DFT code calculated the vibrations at Γ by perturbation theory in RPBE, for the relaxed crystal."], "in_general": "The harmonic frequencies at the zone centre of the primitive cell are calculated in the ground state's own method and magnetic order, for a metal or an insulator. They leave out the longitudinal shift, anharmonicity and the rest of the zone, so they can't show that a crystal is stable. Against 15 or more crystals' measurements, r²SCAN's and HSE06's highest frequency was typically 2 or 3% off, more if soft. Our DFT code gives the force constants, or VASP the forces on displaced atoms, from which our own scripts take them. The scripts impose the crystal's symmetry and the acoustic sum rule, and find the modes."}, "notes": ["Our DFT code calculated the vibrations at Γ by perturbation theory in RPBE, for the relaxed crystal."], "values": {"lowest_optical_vibration_at_Γ_in_cm⁻¹": 100, "highest_vibration_at_Γ_without_the_longitudinal_shift_in_cm⁻¹": 468}, "structure": {"cell": {"a": 4.779, "c": 3.134}, "sites": [["Mg", "2a", 0, 0, 0], ["F", "4f", 0.3042, 0.3042, 0]], "relaxed_in": "RPBE", "starting_structure": "a measured one from the Crystallography Open Database"}, "notes_on_the_results": {"notes": ["Optical vibrations at Γ in cm⁻¹, each with the element that has the largest share of its kinetic energy: 100 (100% F), 198 (60% Mg), 237 (×2, 68% F), 257 (×2, 100% F), 289 (100% F), 346 (×2, 70% Mg), 347 (61% Mg), 351 (100% F), 368 (60% F), 403 (×2, 58% Mg), 468 (100% F). In a polar crystal these are the transverse frequencies.", "Each element's frequency in cm⁻¹, if one of its atoms moved in every primitive cell, all in step, with the other atoms held, as a root mean square over sites and directions: Mg 301 and F 288. That leaves out the forces between an atom and its own copies, the nearest 3.1 Å away, so an atom that moved alone could be far faster. The root mean square of all the frequencies at Γ, with the three acoustic ones as zero, is 292 cm⁻¹."]}, "run_times": {"this_calculation": ["Our DFT code, RPBE DFPT Γ-point phonons with their ground state (6 atoms, 128 k-points): 8 s on 4 vCPUs (Intel Xeon)."]}}